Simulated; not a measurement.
{"formula": "Ba2RuRhGe2", "space_group": "P-4m2", "property": "electron–phonon coupling and superconductivity", "method": {"name": "An attempt at harmonic phonons and their coupling to the electrons by linear response in r²SCAN, without spin–orbit coupling, and then at the isotropic Eliashberg equations, with an assumed μ* of 0.13, the conventional value (arXiv:cond-mat/9604124), which we take at the phonons' root mean square energy", "program": "dft"}, "notes": ["The second relaxation and the linear response have no dispersion forces."], "caution": "Some of these results are doubtful; see the notes after them.", "values": {"electron_phonon_coupling_lambda": null, "superconducting_temperature_K": null}, "structure": {"cell": {"a": 4.313, "c": 8.367}, "sites": [["Ba", "2g", 0, 0.5, 0.3072], ["Ru", "1a", 0, 0, 0], ["Rh", "1b", 0.5, 0.5, 0], ["Ge", "2g", 0, 0.5, 0.8559]], "relaxed_in": "r²SCAN+rVV10", "starting_structure": "a calculated one from the Open Quantum Materials Database"}, "ground_state": {"method": "r²SCAN+rVV10", "program": "dft", "energy_above_hull_meV_per_atom": 7, "magnetic_order": "none"}, "notes_on_the_results": {"notes": ["No value is given. r²SCAN relaxes it to a rather different crystal.", "The run's numbers follow all the same. They may be far off.", "The DFT code relaxed the crystal again in r²SCAN, where its volume is 13.9% larger, its cell's proportions change by 15% and its atoms move by up to 0.21 Å. Linear response gave its harmonic phonons and their coupling to the electrons, on a mesh that stands for a supercell 12 Å wide. The electrons' smearing of 0.4 eV, with which the phonons were calculated, can hide a weak charge-density wave. For the sums over the Fermi surface, the phonons and their coupling were interpolated onto a much denser mesh.", "Coupling: λ = 0.53, with 1.25 states per eV per atom at r²SCAN's Fermi level. The density of states is averaged over much less than 0.1 eV, and a mean over that range differs from it. The phonons that couple have a logarithmic mean of 8.8 meV and a root mean square of 13.4 meV, so λ⟨ω²⟩ = 95 meV². That product goes inversely as the mass of the atoms that move, so it weighs light atoms most, and compares the strength of scattering only between crystals of like masses. The highest phonon is 32.5 meV.", "Phonons under 9.5 meV give half of λ. By wavevector, the 39% of the zone that couples most strongly gives half. The three lowest of the 18 branches give 39%. By the atoms that move, Ba gives 0.27, Ru gives 0.07, Rh gives 0.07 and Ge gives 0.13.", "Transition: the isotropic Eliashberg equations give 0.82 K with an assumed repulsion of μ* = 0.13 at the phonons' root mean square energy, 1.4 K with 0.10 and 0.45 K with 0.16. McMillan's formula gives 1.0 K, and Allen and Dynes's 1.0 K.", "The anisotropic equations, which let the gap vary over the Fermi surface as it can in a clean crystal, and follow the density of states away from the Fermi level, give 1.1 K. At a quarter of that temperature, the middle 90% of the states at the Fermi level have gaps of 0.12 to 0.20 meV, a spread of 54% of their mean.", "The coupling makes the electrons 1 + λ = 1.53 times as heavy, and with that their heat capacity over the temperature is γ = 27.17 mJ/(mol K²) per formula unit. The bands alone give a plasma energy of E = 2.4 eV and a Fermi speed of v = 0.22 × 10⁶ m/s, in the mean over directions. Without defects, the London penetration depth is then ħc√(1 + λ)/E = 104 nm. Mitrović's fit gives a superconducting gap of Δ = 0.125 meV for the isotropic transition, and so a coherence length of ħv/(πΔ(1 + λ)) = 244 nm.", "With an eighth of the points on the mesh for the Fermi surface, λ comes out 2% higher, and the transition within 0.1 K. The density of states on the mesh for the Fermi surface is 3% above the converged one, so λ is probably about as much too high. The figure that is given for the states at the Fermi level is the converged one, and not the mesh's. The phonons' own mesh wasn't refined. At q = (0, 0, 0.5), q = (0.5, 0, 0.5) and q = (0.5, 0.5, 0.5) in the reciprocal axes of the cell that is given, where a distortion would double the primitive cell, the phonons are merely interpolated, so an instability there could be missed.", "The Fermi level lies on a narrow peak, where the density of states is 78% above its mean over about 0.2 eV either way. The smeared phonons don't feel that peak, and scattering would wash it out, so λ may be too high."], "on_the_method": {"known_error": "In our tests on 39 superconductors it gave 0.3 to 5.5 times the measured transition temperature, and typically 1.3 times, on 20 its λ was typically 1.5 times the value inferred from experiment, and a few metals that hardly superconduct, or don't, got transitions of up to 12 K. Those runs had passed the checks that this one failed."}}, "run_times": {"this_property": ["r²SCAN single point (6 atoms, 64 k-points): 8 s on 4 vCPUs (Intel Xeon).", "r²SCAN relaxation, 2 runs (6 atoms, 216 k-points): 15 s (2 steps) and 49 s (10 steps) on 4 vCPUs (Intel Xeon).", "r²SCAN relaxation (6 atoms, 486 k-points, 2 steps): 13 s on 16 vCPUs (Intel Xeon).", "r²SCAN DFPT electron–phonon coupling with its ground state, Boltzmann resistivity and Eliashberg equations (6 atoms, 216 k-points, 8-point q-mesh, 4,096-point fine k- and q-mesh): 55 min on 16 vCPUs (Intel Xeon).", "Together these used 15 vCPU-hours."]}}